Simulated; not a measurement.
{"formula": "UHI2", "space_group": "R3m", "property": "one free layer's structure and bands, and the energy to peel it off the crystal", "method": {"name": "r²SCAN+rVV10, with HSE06 for the gap that is marked so", "program": "dft", "known_error": "Layers with moments or a Hubbard U are all but untested against measurement, and in our tests of r²SCAN+rVV10 on others its exfoliation energies lay within the wide scatter of measurements for three crystals and 35% under the one measurement for a fourth, the gaps of 11 monolayers were on average a fifth narrower than tunnelling spectra give on a substrate (which itself narrows them), and the ionisation energies of three dichalcogenides were within 0.15 eV of the usual values on a substrate, so that with the narrow gaps their affinities came out 0.4 to 0.6 eV too large, while wide-gap BN's ionisation energy was 1.5 eV too small. Those tests were all without HSE06."}, "notes": ["The gap is called direct or indirect in the zone of the layer's magnetic cell.", "X lies along the layer's a, and Y along its b.", "The f electrons may fill other orbitals in each run in HSE06 or with spin–orbit coupling, which isn't checked, so those gaps are less sure.", "The layer's other figures leave out spin–orbit coupling.", "The free layer keeps the order of spins that it has within the crystal, and no other was tried.", "The crystal's spins or orbitals distort it. The bulk structure given here averages that out, but the layer keeps it, and its strain and contacts are counted from the distorted crystal.", "The shortest contact between the crystal's layers is I–I.", "The layer was relaxed with about 14 Å of vacuum between its images, keeping its symmetry, and wasn't tested for distortions or unstable vibrations. Its cell is converged to about 0.3% by its stress, with any steps made between relaxations in fixed cells.", "The space group and the ground state are the bulk crystal's, as are the sizes of the errors in the later notes, though their warnings about the method hold for the layer too.", "The remaining notes are on the crystal's structure and ground state.", "A partly filled 5f shell has several states in r²SCAN, and a calculation can end in one that is up to 0.1 eV per atom above the lowest, with another gap and another ranking of the magnetic orders.", "The ground state's moments on uranium are the spins alone, without the orbital moments that spin–orbit coupling brings. The real moments on uranium, and their order, may be quite different, or they may vanish.", "r²SCAN puts the filled 5f levels of uranium too high and the empty ones too low, so the real gap may be much wider than r²SCAN's, as it was by 1.5 to 2 eV in our tests of three dioxides.", "With spin–orbit coupling a gap in r²SCAN+rVV10 is usually too narrow, so it needn't be nearer the real one than the gap without.", "r²SCAN+rVV10 can choose the wrong magnetic order, or give one to a crystal that really has none."], "caution": "Some of these results are doubtful; see the notes after them.", "structure": {"free_layer": {"layer_group_in_its_standard_setting": "p-6m2", "cell": {"a": 7.097, "b": 8.202, "gamma": 90.0}, "columns": ["element", "x", "y", "height_Å", "moment_within_its_sphere_μB"], "atoms": [["U", 0.1667, 0.25, 0.0, 2.36], ["U", 0.1667, 0.75, 0.0, -2.36], ["U", 0.6667, 0.0, 0.0, -2.36], ["U", 0.6667, 0.5, 0.0, 2.36], ["H", 0.3324, 0.0, 0.0, 0.0], ["H", 0.3324, 0.5, 0.0, 0.0], ["H", 0.8324, 0.25, 0.0, 0.0], ["H", 0.8324, 0.75, 0.0, 0.0], ["I", 0.4999, 0.25, -2.177, -0.01], ["I", 0.4999, 0.75, -2.177, 0.01], ["I", 0.9999, 0.0, -2.177, 0.01], ["I", 0.9999, 0.5, -2.177, -0.01], ["I", 0.4999, 0.25, 2.177, -0.01], ["I", 0.4999, 0.75, 2.177, 0.01], ["I", 0.9999, 0.0, 2.177, 0.01], ["I", 0.9999, 0.5, 2.177, -0.01]], "relaxed_in": "r²SCAN+rVV10"}, "bulk_crystal": {"cell": {"a": 4.099, "c": 23.356}, "sites": [["U", "3a", 0, 0, 0], ["H", "3a", 0, 0, 0.3333], ["I", "3a", 0, 0, 0.5735], ["I", "3a", 0, 0, 0.7597]], "relaxed_in": "r²SCAN+rVV10", "starting_structure": "a calculated one from the Alexandria database"}}, "values": {"exfoliation_energy_meV_per_Å2": 15.8, "exfoliation_energy_meV_per_atom": 58, "layer_band_gap_eV": 0.88, "layer_gap_is_direct": null, "layer_least_direct_gap_eV": 0.88, "layer_least_direct_gap_at": "Γ", "layer_band_gap_hse06_eV": 1.95, "layer_band_gap_with_spin_orbit_eV": 0.73, "layer_ionisation_energy_eV": 4.24, "layer_electron_affinity_eV": 3.36, "layer_magnetic_order": "antiferromagnetic", "layer_thickness_between_outermost_nuclei_Å": 4.35, "layer_strain_when_freed_percent": 0.0, "layer_spacing_in_the_crystal_Å": 7.79, "shortest_contact_between_layers_Å": 4.16}, "ground_state": {"method": "r²SCAN+rVV10", "program": "dft", "energy_above_hull_meV_per_atom": 0, "magnetic_order": "antiferromagnetic", "kind_of_order_is_decided_in_this_method": false}, "notes_on_the_results": {"notes": ["Those differ slightly, which adds to the error of any difference between the runs, and can by itself fail a check.", "The layer's gap comes out indirect, with its valence top at Y and its conduction bottom at Γ, but by under 0.1 eV, too little for the method to settle.", "In HSE06, by the DFT code, at the same positions and without spin–orbit coupling, the layer's gap is 1.95 eV. The crystal's gap in HSE06 is 2.03 eV.", "In the DFT code's r²SCAN+rVV10, the layer's gap is 0.73 eV with spin–orbit coupling and 0.88 eV without. The gaps alone don't show whether it has inverted the bands. The run with the coupling was started with the spins along the layer's normal.", "The cell given is the layer's magnetic one, with 4 times the area of its chemical cell.", "The layer keeps about the crystal's gap, which suggests that its f electrons fill the same orbitals. If they don't, the exfoliation energy may be far off.", "The remaining notes are on the crystal's structure and ground state.", "The magnetic order is undecided, since the states that were compared may fill their orbitals differently.", "In its magnetic order, a distortion shifts atoms by up to 0.01 Å, which is averaged out in the structure that is given."]}, "run_times": {"this_property": ["r²SCAN+rVV10 single point, 4 runs (16 atoms, spin-polarised): from 2.3 min (20 k-points, cell with vacuum) to 31 min (100 k-points) on 16 vCPUs (Intel Xeon), summing to 64 min.", "r²SCAN+rVV10 relaxation in a fixed cell, 3 runs (16 atoms, 20 k-points, spin-polarised, cell with vacuum, 3 steps): 4.0 to 5.5 min each on 16 vCPUs (Intel Xeon), summing to 15 min.", "r²SCAN+rVV10 single point (16 atoms, 100 k-points, spin-polarised): 53 s on 16 vCPUs (AMD EPYC).", "r²SCAN+rVV10 single point with band energies, 5 runs (16 atoms, spin-polarised, cell with vacuum): from 59 s (20 k-points, bands at 19 k-points) to 6.7 min (20 k-points, bands at 47 k-points) on 16 vCPUs, summing to 16 min.", "HSE06 single point with band energies, 2 runs (16 atoms, 9 k-points, bands at 3 k-points, spin-polarised, cell with vacuum): 10 to 18 min each on 32 vCPUs (Intel Xeon).", "HSE06 single point with band energies (16 atoms, 20 k-points, bands at 2 k-points, spin-polarised): 11 min on 16 vCPUs (Intel Xeon).", "PBEsol+U single point, 4 runs (16 atoms, spin-polarised): from 23 s to 4.9 min (both of those: 6 k-points) on 4 vCPUs (Intel Xeon), summing to 7.5 min.", "PBEsol+U search for the lowest filling of the orbitals, 2 runs (16 atoms, spin-polarised, light settings): 68 s (4 k-points, cell with vacuum) and 4.7 min (6 k-points) on 4 vCPUs (Intel Xeon).", "HSE06 single point with band energies, with its SCF unconverged, 2 runs (16 atoms, 20 k-points, bands at 2 k-points, spin-polarised): 4.0 to 4.3 min each on 16 vCPUs (Intel Xeon).", "r²SCAN+rVV10+SOC single point with band energies, 2 runs (16 atoms, 12 k-points, cell with vacuum): 3.7 min (bands at 13 k-points) and 17 min (with a search for the band edges over many further k-points) on 16 vCPUs.", "Together these used 52 vCPU-hours."]}}